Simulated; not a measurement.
{"formula": "MgMn2O4", "space_group": "I4_1/amd", "property": "Raman spectrum", "method": {"name": "harmonic modes at Γ, from force constants by displacements in r²SCAN+U, and Raman tensors by perturbation theory in PBEsol, with Placzek's formula for a powder's areas at 532 nm and 300 K, off resonance", "program": "The DFT code, with our own scripts for the modes, their symmetries and their areas", "known_error": "In our tests on 11 magnets with a gap, ten of them with a U, half of 62 measured Raman lines were met within 1.2%, and nine in ten within 3.8%."}, "notes": ["Strongest means of largest area. Widths aren't calculated, and a narrow line may stand taller.", "At third order the DFT code takes a magnet only in a GGA without a U, whose gap is usually far too narrow, and the response may then be several times too large. So the lines' areas, the permittivity and any longitudinal frequency are unsettled, and nothing that rests on them counts as a value.", "Only a few kinds of bond are examined in naming a mode's motion, so it may also stretch others.", "The magnetic order has less symmetry than the atoms, and the modes are averaged over its domains, so any splitting that it causes is left out.", "Scattering by magnons is left out.", "The remaining notes are on the crystal's structure and ground state.", "In our tests on oxides, the gap in r²SCAN with a U missed measured ones by 0.5 eV on average, and was about as often too wide as too narrow.", "r²SCAN+U can choose the wrong magnetic order, or give one to a crystal that really has none."], "caution": "Some of these results are doubtful; see the notes after them.", "values": {"lines_allowed_by_symmetry": 10, "strongest_line_cm-1": null, "strongest_line_percent_of_area": null, "strongest_line_efficiency_1e-9_per_cm_per_sr": null, "total_efficiency_1e-9_per_cm_per_sr": null, "lines": [{"frequency_cm-1": 247, "symmetry": "B1g", "area_percent_of_strongest": null, "kinetic_energy_and_motion": "O 55%, Mg 45%"}, {"frequency_cm-1": 258, "symmetry": "Eg", "area_percent_of_strongest": null, "kinetic_energy_and_motion": "O 66%, Mg 34%"}, {"frequency_cm-1": 312, "symmetry": "A1g", "area_percent_of_strongest": null, "kinetic_energy_and_motion": "O 100%; stretches Mn–O"}, {"frequency_cm-1": 321, "symmetry": "Eg", "area_percent_of_strongest": null, "kinetic_energy_and_motion": "O 57%, Mg 43%"}, {"frequency_cm-1": 384, "symmetry": "B2g", "area_percent_of_strongest": null, "kinetic_energy_and_motion": "O 100%; stretches Mn–O"}, {"frequency_cm-1": 438, "symmetry": "B1g", "area_percent_of_strongest": null, "kinetic_energy_and_motion": "O 51%, Mg 49%; stretches Mg–O and Mn–O"}, {"frequency_cm-1": 529, "symmetry": "Eg", "area_percent_of_strongest": null, "kinetic_energy_and_motion": "O 77%, Mg 23%; stretches Mg–O"}, {"frequency_cm-1": 585, "symmetry": "Eg", "area_percent_of_strongest": null, "kinetic_energy_and_motion": "O 100%; stretches Mn–O"}, {"frequency_cm-1": 647, "symmetry": "B1g", "area_percent_of_strongest": null, "kinetic_energy_and_motion": "O 93%; stretches Mg–O and Mn–O"}, {"frequency_cm-1": 673, "symmetry": "A1g", "area_percent_of_strongest": null, "kinetic_energy_and_motion": "O 100%"}], "optical_modes_by_where_symmetry_allows_them": {"Raman": "2A1g + 3B1g + B2g + 4Eg", "infrared": "4A2u + 6Eu", "neither Raman nor infrared": "2A1u + A2g + 2B1u + 4B2u"}, "mean_electronic_permittivity_in_PBEsol": null}, "structure": {"origin_choice": 2, "cell": {"a": 5.727, "c": 9.332}, "sites": [["Mg", "4a", 0, 0.75, 0.125], ["Mn", "8d", 0, 0, 0.5], ["O", "16h", 0, 0.0243, 0.2538]], "relaxed_in": "r²SCAN+U (U = 1.7 eV on Mn)", "starting_structure": "a measured one from the Crystallography Open Database"}, "ground_state": {"method": "r²SCAN+U", "program": "dft", "energy_above_hull_meV_per_atom": 0, "magnetic_order": "antiferromagnetic"}, "notes_on_the_results": {"notes": ["Those differ slightly, which adds to the error of any difference between the runs, and can by itself fail a check.", "By the unsettled areas, the line of largest area, at 312 cm⁻¹ and of symmetry A1g, has an efficiency of 15617 × 10⁻⁹ per cm and steradian, and 86% of the area of all the lines. Together, they have 18086 × 10⁻⁹ per cm and steradian.", "In the vibration at 312 cm⁻¹, with the largest move of an atom taken as 0.1 Å, the first-order changes of length include −0.02 to +0.10 Å for Mn–O (1.93 to 2.30 Å long, and changing most at 2.30) and −0.03 Å for Mg–O (1.98 Å long).", "With a least direct gap of only 0.91 eV in PBEsol, the Raman strengths are rough, and in our test a gap of 1.2 eV gave ZnO the wrong strongest line. They grow fast as a gap narrows, so any error in the gap shows in them, and a laser of 2.33 eV that is near the real gap, or above it, gives other strengths, by resonance.", "A separate calculation of its harmonic spectrum, by frozen waves, found no imaginary mode at its own wavevectors.", "The remaining notes are on the crystal's structure and ground state.", "In its magnetic order, a distortion strains the crystal by up to 0.3%, which is averaged out in the structure that is given."]}, "run_times": {"this_property": ["r²SCAN+U finite-difference Γ-point phonons with their ground state (14 atoms, 5×5×5 k-mesh, spin-polarised): 13 min on 16 vCPUs (AMD EPYC).", "PBEsol single point (14 atoms, 4×4×4 k-mesh, spin-polarised): 9 s on 4 vCPUs (AMD EPYC).", "PBEsol DFPT Raman tensors and χ⁽²⁾ with their ground state (14 atoms, 4×4×4 k-mesh, 6×6×6 k-mesh for the field's response in a reduced basis, spin-polarised): 42 min on 16 vCPUs (AMD EPYC).", "PBEsol single point (14 atoms, 4×4×4 k-mesh, spin-polarised): 17 s on 4 vCPUs (AMD EPYC).", "PBEsol single point (14 atoms, 245 k-points, spin-polarised): 11 s on 16 vCPUs (AMD EPYC).", "PBEsol single point with band energies, 3 runs (14 atoms, 245 k-points, spin-polarised): from 17 s (bands at 25 k-points) to 28 s (bands at 244 k-points) on 16 vCPUs (AMD EPYC), summing to 63 s.", "Together these used 15 vCPU-hours."]}}